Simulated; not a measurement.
{"formula": "Cs7Fe4F15", "space_group": "P2_1/c", "property": "magnetic ordering temperature, exchange couplings and magnons", "method": {"name": "r²SCAN+U (U = 2.5 eV on Fe) fit to collinear orders' energies, with a classical Monte Carlo", "program": "The DFT code and UppASD 6.0.2", "known_error": "On oxides and fluorides with a U it was mostly too low, and came within a quarter of the measured ordering temperature for 7 of 9 in our first test but only 1 of 11 in a second, where it gave 0.1 to 2 times the measured one, and it was far too high for a ferromagnetic iodide."}, "notes": ["The couplings are from the energies of collinear orders, with the relaxed crystal held. 12 runs were made, in cells of up to 52 atoms. The k-meshes have 12 points.", "The Curie–Weiss temperature is much rougher than an ordering temperature, and can have the wrong sign where couplings compete.", "A coupling's neighbours are the number of such pairs that an atom of its first site has, on average.", "With the same couplings, quantum spins S would have mean-field and Curie–Weiss temperatures (S + 1)/S times as large as these classical ones.", "With a U the couplings and magnons may still be too strong. Classical spins order too low, which can hide that in the temperature.", "An element's sites are numbered as they come in the structure.", "The remaining notes are on the crystal's structure and ground state.", "In our tests on five chlorides and bromides, the gap in r²SCAN with a U was up to 1.5 eV too narrow. We have tested no fluoride, whose gap may be several eV too narrow.", "r²SCAN+U can choose the wrong magnetic order, or give one to a crystal that really has none."], "caution": "Some of these results are doubtful; see the notes after them.", "structure": {"cell": {"a": 7.822, "b": 11.065, "c": 11.89, "beta": 92.39}, "sites": [["Cs", "2a", 0, 0, 0], ["Cs", "4e", 0.1582, 0.1511, 0.3039], ["Cs", "4e", 0.3281, 0.0021, 0.6686], ["Cs", "4e", 0.4996, 0.1805, 0.0275], ["Fe", "4e", 0.0771, 0.6647, 0.929], ["Fe", "4e", 0.2634, 0.672, 0.7271], ["F", "2c", 0, 0, 0.5], ["F", "4e", 0.0248, 0.6031, 0.7546], ["F", "4e", 0.1499, 0.2366, 0.5598], ["F", "4e", 0.1706, 0.7362, 0.0825], ["F", "4e", 0.1739, 0.6834, 0.3351], ["F", "4e", 0.3105, 0.591, 0.8972], ["F", "4e", 0.3365, 0.5204, 0.6408], ["F", "4e", 0.4933, 0.7439, 0.726]], "relaxed_in": "r²SCAN+U (U = 2.5 eV on Fe)", "starting_structure": "a measured one from the Crystallography Open Database"}, "values": {"neel_temperature_K": 12, "mean_field_temperature_K": 53, "curie_weiss_temperature_K": -27, "model_keeps_the_order": true, "magnon_bandwidth_meV": 8.0, "fastest_magnon_speed_km_per_s": 1.9, "mean_spins_with_what_they_induce_μB": {"Fe1": 4.0, "Fe2": 4.0}, "chief_couplings": [{"pair": "Fe1–Fe2", "distance_Å": 2.86, "neighbours": 1, "spins": "parallel", "J_meV": 3.15}, {"pair": "Fe1–Fe2", "distance_Å": 4.19, "neighbours": 1, "spins": "opposed", "J_meV": -6.79}, {"pair": "Fe1–Fe2", "distance_Å": 6.21, "neighbours": 1, "spins": "opposed", "J_meV": 0.0}, {"pair": "Fe1–Fe2", "distance_Å": 6.31, "neighbours": 1, "spins": "parallel", "J_meV": -0.04}, {"pair": "Fe1–Fe1", "distance_Å": 4.21, "neighbours": 1, "spins": "opposed", "J_meV": -6.44}, {"pair": "Fe1–Fe1", "distance_Å": 6.24, "neighbours": 2, "spins": "opposed", "J_meV": 0.01}, {"pair": "Fe2–Fe2", "distance_Å": 6.19, "neighbours": 2, "spins": "opposed", "J_meV": 0.0}]}, "ground_state": {"method": "r²SCAN+U", "program": "dft", "energy_above_hull_meV_per_atom": 9, "magnetic_order": "antiferromagnetic"}, "notes_on_the_results": {"notes": ["They are fitted to E = −Σ J e·e over pairs of unit vectors, so a positive J favours parallel spins. There are 8 couplings, out to 6.7 Å, which take in those of longer bonds. Of the couplings, 1 is too small to tell from none, and taken as none. The fit has no separate term for one bond within that reach, at 6.45 Å, so its coupling is either missing or taken in by others. The fit misses the energies by 0.00 meV per spin, where those energies span 13 meV per spin.", "All of one atom's couplings add up to: Fe1 +16.3, Fe2 +9.90 meV. In such a sum each counts as positive where it favours this order. In the model, parallel spins lie 10 meV per spin above this order, with the structure held.", "In the model this order is stable against every small turn, so no spiral, canting or other order lies lower.", "In one direction its order has next to no stiffness, since its layers or chains are hardly coupled or since couplings cancel, and a lone layer or chain of such spins never quite orders. So the Monte Carlo's figure is only an estimate: the temperature at which the order spreads across the finite sample that was simulated, or across one of its layers. Whether and where the real crystal orders would depend on its anisotropy and on quantum fluctuations, which are left out.", "The magnons are from linear spin-wave theory without anisotropy. The long waves' speed in the slowest direction couldn't be settled."]}, "run_times": {"this_property": ["r²SCAN+U single point, 12 runs (52 atoms, 12 k-points, spin-polarised): 19 to 83 s each on 16 vCPUs, summing to 8.1 min.", "UppASD, classical Heisenberg Monte Carlo temperature scan with the model's ground state and spin waves (8 spins and 26 couplings per cell, supercells of some thousands of spins): 40 s on 16 vCPUs (AMD EPYC).", "Together these used 2.3 vCPU-hours."]}}